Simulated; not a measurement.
{"formula": "AuGeAs", "space_group": "C2", "property": "point defect", "of": {"defect": "Ge vacancy"}, "method": {"name": "HSE06 supercell at one k-point, with the atoms held where r²SCAN left them after a search in PBEsol, and corrected for its size", "program": "VASP 6.6.1, with our DFT code for the band gap and the permittivities, and pydefect 0.10.1 for the correction"}, "notes": ["Charges from +2 to −4 were calculated, in a supercell of 48 atoms whose images lie 9.8 Å apart. There, at one mean-value k-point, away from Γ, VASP relaxed 28 defect structures with PBEsol, and then, with r²SCAN, the best at each charge that the defect held. A relaxation stops, often at its first step in the second functional, once it is predicted to gain under 4 meV more in the first or 8 meV in the second, and that gain is counted. One that runs out of steps may have up to 50 meV left. The size correction (after Kumagai and Oba) uses a static permittivity of 16 to 35 by axis.", "VASP then ran HSE06 on four of the defect's structures and on the perfect cell, with the atoms held. Those are the states that were stable in r²SCAN or might become so, and the hybrid hasn't tested any other charge. The valence-band top is the perfect cell's highest level, moved by r²SCAN's step from its k-point to the true top, and the gap of 0.5 eV is HSE06's by our DFT code. These values leave out spin–orbit coupling, which hardly changes the ground state's gap.", "At the higher charges, the vacancy's holes can bond the anions around it in many ways. So further starting structures brought those anions together, or moved one towards the empty site. The most promising new structures, if any, were also relaxed in r²SCAN, and count where it finds them clearly lower. A still lower one isn't ruled out.", "Only the nearest neighbours are listed, so longer bonds may be left out."], "caution": "Some of these results are doubtful; see the notes after them.", "structure": {"cell": {"a": 7.51, "b": 6.267, "c": 6.338, "beta": 118.85}, "sites": [["Au", "4c", 0.2486, 0, 0.2468], ["Ge", "4c", 0.1858, 0.3693, 0.0791], ["As", "4c", 0.1853, 0.1255, 0.5851]], "relaxed_in": "r²SCAN", "starting_structure": "a calculated one from the Materials Project"}, "values": {"host_band_gap_eV": 0.45, "stable_charges": [0], "further_charges_may_be_stable": true, "transition_levels": []}, "ground_state": {"method": "r²SCAN", "program": "our DFT code", "energy_above_hull_meV_per_atom": 36, "magnetic_order": "none"}, "notes_on_the_results": {"notes": ["The defect is neutral at every Fermi level, with no level found in the gap. No positive state was found to be stable in the gap. No negative state was found to be stable in the gap (though −1 misses by under 0.01 eV).", "Counting from the valence-band top, the study from r²SCAN's energies, in the same gap, has (0/−1) at 0.40 eV.", "At a charge of 0, one Ge atom nearby moves 1.2 Å, to lie between two empty sites, and then has 4 Au at 2.77 to 2.80 Å and 2 As at 2.78 Å.", "The closed shell at a charge of −2 didn't come out stable, but may be, since in r²SCAN the size correction and the valence-band top's move to HSE06's come to over two thirds of its level's height.", "The remaining notes are on the crystal's structure and ground state.", "The crystal lies 36 meV per atom above another structure of this formula, one from our own calculations in space group Cc.", "In r²SCAN, a gap as narrow as this crystal's is often half the real one, or less."], "on_the_method": {"known_error": "This sort of defect wasn't checked systematically, but donors' levels deeper than 0.1 eV were 0.3 eV from measured ones on average, and anion vacancies' 0.5 eV."}}, "run_times": {"this_property": ["Our DFT code, r²SCAN single point (6 atoms, 75 k-points): 8 s on 4 vCPUs (AMD EPYC).", "Our DFT code, HSE06 single point with band energies, 4 runs (6 atoms, 147 k-points): from 3.0 min (bands at 9 k-points) to 5.5 min (bands at 17 k-points) on 16 vCPUs (AMD EPYC), summing to 18 min.", "Our DFT code, r²SCAN single point with band energies (6 atoms, 144 k-points, bands at 4 k-points): 12 s on 4 vCPUs (AMD EPYC).", "Our DFT code, r²SCAN DFPT Γ-point phonons, permittivity and Born charges with their ground state (6 atoms, 300 k-points, 1,690-point k-mesh for the density and further k-points of its own for the field's response): 3.8 min on 16 vCPUs (AMD EPYC).", "pydefect, finite-size charge corrections, 28 runs: 2 to 3 s each on 4 vCPUs, summing to 63 s.", "Its runs, timed or not, include those on the perfect crystal, and the semilocal search for the defect's structures."]}}